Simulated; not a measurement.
{"formula": "Ca3Zn4Ga2", "space_group": "C2/m", "property": "plasma frequency and Fermi velocity", "method": {"name": "r²SCAN", "program": "The DFT code and BoltzTraP2 26.3.1", "known_error": "In our tests on 28 metals, its plasma frequencies missed the measured ones by 13% in the median and were mostly too high, most of all in the magnets Fe and FeSn, at 1.7 and 2.6 times the measured."}, "notes": ["BoltzTraP2 interpolated the bands from 2341 irreducible k-points. The sums over the Fermi surface are at 300 K, without spin–orbit coupling. The plasma frequency is Drude's, unscreened. All electrons are taken to have one mean free path λ, which isn't calculated. Correlations that make electrons heavier are left out."], "structure": {"cell": {"a": 10.785, "b": 4.361, "c": 8.609, "beta": 107.76}, "sites": [["Ca", "2a", 0, 0, 0], ["Ca", "4i", 0.3861, 0, 0.6301], ["Zn", "4i", 0.0894, 0, 0.6345], ["Zn", "4i", 0.2828, 0, 0.9318], ["Ga", "4i", 0.2938, 0, 0.2428]], "relaxed_in": "r²SCAN", "starting_structure": "a calculated one from the Alexandria database"}, "values": {"plasma_frequency_eV": 3.9, "rms_fermi_velocity_1e5_m_per_s": 5.28, "resistivity_times_mean_free_path_1e-16_ohm_m2": 18.6, "lowest_plasma_frequency_eV": 3.15, "highest_plasma_frequency_eV": 4.6, "resistivity_times_mean_free_path_along_best_axis_1e-16_ohm_m2": 14.9, "resistivity_times_mean_free_path_along_worst_axis_1e-16_ohm_m2": 24.8}, "ground_state": {"method": "r²SCAN", "program": "dft", "energy_above_hull_meV_per_atom": 81, "magnetic_order": "none"}, "notes_on_the_results": {"notes": ["The plasma frequency is 4.60 eV along b, 3.80 at 11° from the normal to the bc plane and 3.15 at 11° from c, with a root mean square of 3.90. On their own k-mesh, these sums have 0.45 states per eV and atom at the Fermi level.", "The resistivity times λ is 14.9 × 10⁻¹⁶ Ω m² along b, 18.6 at 13° from the normal to the bc plane and 24.8 at 13° from c, with a harmonic mean of 18.6.", "The remaining notes are on the crystal's structure and ground state.", "Another structure of this formula, one from Alexandria in space group C2/m too but with its atoms arranged differently, lies 59 meV per atom below the crystal."]}, "run_times": {"this_property": ["r²SCAN single point with band energies, 7 runs (9 atoms, 240 k-points): from 11 s (bands at 128 k-points) to 54 s (bands at 2,341 k-points) on 16 vCPUs (Intel Xeon), summing to 2.8 min.", "BoltzTraP2, band interpolation and Boltzmann transport, 4 runs (9 atoms, 5 bands): from 3 s (128 irreducible k-points) to 24 s (2,341 irreducible k-points) on 4 vCPUs (AMD EPYC), summing to 37 s.", "Together these used 48 vCPU-minutes."]}}